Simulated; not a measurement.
{"molecule": "AsCl2(NEtMe)", "what": "The cross section and rate for the ionisation of dichloro(ethylmethylamino)arsine by electrons, with its polarisability, in the gas", "formula": "C3H8AsCl2N", "ligands": {"NEtMe": "ethylmethylamido"}, "about": "Each species is calculated as one molecule in vacuum, in its lowest form found. Molecules are chosen to fill series, and some have never been made.", "series": ["The ions of MCl2(NEtMe), in the gas", "The ions of As(NEtMe)X2, in the gas", "The ions of AsCl2X, in the gas"], "method": {"structure": "The lowest form found of the neutral, a singlet, from starts that the learned potential OrbMol-v2 proposed. It was relaxed in ωB97X-D3(BJ), in PySCF.", "cross_section": "The binary-encounter-Bethe (BEB) model of Kim and Rudd (Phys. Rev. A 50, 3954), a formula with no fitted constant, on the binding and kinetic energies of Hartree–Fock orbitals from PySCF 2.15.1. Those are in def2-TZVP. The level with the largest share (98%) of the orbital that ωB97X-D3(BJ)'s ion lacks is moved to ωB97M-V's vertical ionisation energy, as is any that lies above that, and the others keep Hartree–Fock's energies, which are often too deep. The rates depend strongly on those levels, so they're rougher than the peak. It's the total over all the ions that a collision gives, but leaves out excitation followed by autoionisation. Orbitals of like energies are listed together. Atoms beyond Ne have that basis uncontracted, and SBKJC core potentials, after Huo and Kim (Chem. Phys. Lett. 319, 576). Ionisation from those cores is left out.", "on_G₀W₀'s_levels": "The same sum, on ωB97X-D3(BJ)'s orbitals in that basis, with their binding energies from PySCF's G₀W₀ (density-fitted, by analytic continuation), and with no level moved. Each estimates a band of the photoelectron spectrum, without spin–orbit coupling, though beyond about 20 eV a real band often breaks up into satellites. Levels that DFT puts deeper than 40 eV only keep DFT's energies, and are marked so. A level's make-up is Löwdin's, in the free atoms' orbitals.", "dipole_and_polarisability": "ωB97M-V without its VV10 term, in PySCF, with all electrons in x2c-TZVPPall and diffuse functions. The polarisability is the electronic part alone, from the dipole in small static fields."}, "checks_against_measurements": ["On 13 measured peak cross sections of main-group molecules (etchants, CO2 and halides of Si, Ga, Ge and Sn), BEB on Hartree–Fock's levels is off by a mean of 1.54 Å² (20.6%), and it misses the limits that were set beforehand (20% in values, 50% in their differences, and 85% of those with the right sign). Its mean signed error is -9.8%, and its largest is 3.71 Å². Its differences between related molecules are 38% off, and 10 of the 11 that are clearly not zero have the right sign. On those 13, BEB on G₀W₀'s levels is off by 22.7%, and misses the limits too. On 7 more (alcohols, oxides of nitrogen and C2H2), which are too few to judge, the two are off by 12.5% and 20.6%, or 16.1% and 19.5% with a rough value for SiMe4.", "The rates, and the cross sections away from the peak, aren't checked.", "On 240 measured photoelectron bands up to 20 eV, of 50 small closed-shell molecules with no metal (matched in order), G₀W₀ is off by a mean of 0.24 eV (1.6%) and at most 1.0 eV, which passes the limit of 3% that was set beforehand. On 58 measured first bands of closed shells, many with heavy atoms, G₀W₀ is off by a mean of 0.15 eV (1.3%) and at most 0.5 eV, which passes the limit of 3% that was set beforehand. Radicals' aren't checked.", "On 16 measured polarisabilities (of hydrides, halides, three metallocenes and OsO4), ωB97M-V is off by a mean of 0.31 Å³ (3.6%), which passes the limit of 6% that was set beforehand, as do its trends. It had no case like this one, so this counts as unchecked."], "vertical_ionisation_energy_eV": {"ωB97M-V": 9.05, "PBE0-D3(BJ)": 8.88, "r²SCAN-D4": 8.77, "B2GP-PLYP-D3(BJ)": 9.06, "CCSD(T)": 9.14}, "Hartree–Fock_orbitals_[binding_eV,kinetic_eV,electrons]": [[10.5, 41.2, 2, "moved to the ionisation energy"], [10.7, 23.5, 2], [11.9, 24.7, 2], [12.5, 24.0, 2], [12.6, 26.7, 2], [13.5, 24.1, 2], [13.7, 27.8, 2], [14.0, 30.9, 2], [14.4, 28.2, 2], [14.8, 24.9, 2], [15.4, 27.8, 2], [15.8, 28.7, 2], [16.9, 30.2, 2], [17.8, 26.4, 4], [20.8, 27.7, 2], [23.0, 31.5, 2], [25.5, 34.5, 2], [27.9, 36.9, 2], [29.1, 14.7, 2], [30.2, 14.9, 2], [33.7, 43.3, 2], [306.4, 435.9, 6], [424.0, 601.9, 2]], "BEB_cross_section_Å²": {"10 eV": 0.136, "12 eV": 0.614, "15 eV": 2.42, "20 eV": 6.78, "30 eV": 13.1, "50 eV": 18.4, "70 eV": 19.4, "100 eV": 18.8, "200 eV": 14.8, "500 eV": 8.54, "1000 eV": 5.15}, "its_peak": {"eV": 72, "Å²": 19.5}, "BEB_rate_coefficient_for_Maxwellian_electrons_m³_per_s": {"kT = 2 eV": {"value": 4.2e-16, "with_the_methods'_highest_and_lowest_ionisation_energies": [4.1e-16, 4.6e-16]}, "kT = 3 eV": {"value": 3.5e-15, "with_the_methods'_highest_and_lowest_ionisation_energies": [3.5e-15, 3.7e-15]}, "kT = 5 eV": {"value": 2.4e-14, "with_the_methods'_highest_and_lowest_ionisation_energies": [2.4e-14, 2.5e-14]}, "kT = 10 eV": {"value": 1.3e-13, "with_the_methods'_highest_and_lowest_ionisation_energies": [1.3e-13, 1.3e-13]}}, "on_G₀W₀'s_levels": {"G₀W₀_levels_[binding_eV,kinetic_eV,electrons,make-up]": [[9.4, 42.3, 2, "63% N 2p"], [10.3, 24.8, 2, "48% Cl 3p, 27% As 4p"], [11.1, 24.9, 2, "99% Cl 3p"], [11.6, 24.1, 2, "94% Cl 3p"], [11.8, 26.8, 2, "80% Cl 3p"], [12.6, 25.1, 2, "46% Cl 3p"], [12.9, 28.2, 2, "40% C 2p, 35% H 1s"], [13.1, 31.1, 2, "33% C 2p, 27% Cl 3p"], [13.6, 30.6, 2, "55% C 2p, 26% H 1s"], [13.8, 23.0, 2, "52% Cl 3p"], [14.4, 28.3, 2, "57% C 2p, 30% H 1s"], [14.8, 28.5, 2, "46% C 2p, 24% H 1s"], [15.5, 30.6, 2, "45% C 2p, 22% N 2p"], [16.3, 28.6, 2, "45% C 2p, 20% N 2p"], [16.5, 25.5, 2, "48% C 2p, 21% H 1s"], [18.9, 31.3, 2, "24% C 2p, 21% H 1s"], [20.5, 30.3, 2, "22% C 2s, 20% H 1s"], [22.5, 34.2, 2, "33% C 2s, 25% H 1s"], [24.4, 38.0, 2, "52% C 2s, 25% H 1s"], [24.5, 14.9, 2, "89% Cl 3s"], [25.6, 15.8, 2, "68% Cl 3s"], [28.5, 42.7, 2, "42% N 2s, 21% C 2s"], [280.4, 435.5, 6, "99% C 1s", "DFT's"], [392.8, 601.4, 2, "100% N 1s", "DFT's"]], "BEB_cross_section_Å²": {"10 eV": 0.0793, "12 eV": 0.763, "15 eV": 3.23, "20 eV": 8.28, "30 eV": 15.4, "50 eV": 20.9, "70 eV": 21.8, "100 eV": 20.9, "200 eV": 16.2, "500 eV": 9.32, "1000 eV": 5.6}, "its_peak": {"eV": 70, "Å²": 21.8}, "BEB_rate_coefficient_for_Maxwellian_electrons_m³_per_s": {"kT = 2 eV": 5.1e-16, "kT = 3 eV": 4.4e-15, "kT = 5 eV": 2.9e-14, "kT = 10 eV": 1.5e-13}, "agreement": "Its first level, at 9.38 eV, is 4% above ωB97M-V's vertical ionisation energy. Its peak is 12% above that on Hartree–Fock's levels, and its rate at kT = 3 eV is 24% above theirs."}, "in_ωB97M-V": {"dipole_moment_D": 3.25, "mean_polarisability_Å³": 16.0}, "atoms_in_ωB97X-D3(BJ)_Å": "As 0.000 0.000 0.000; Cl -1.569 1.110 -1.011; Cl 0.159 1.331 1.751; C 3.358 -0.538 -2.083; C 2.596 -0.281 -0.787; N 1.400 0.542 -0.989; C 1.656 1.952 -1.243; H 2.705 -1.020 -2.826; H 4.220 -1.196 -1.892; H 3.744 0.396 -2.519; H 2.279 -1.248 -0.358; H 3.260 0.191 -0.036; H 2.225 2.071 -2.178; H 2.227 2.415 -0.417; H 0.706 2.490 -1.356", "run_times": ["ωB97X-D3(BJ) relaxations of a neutral species, with its vibrations, and its single points in four functionals and with spin–orbit coupling, and its ions at that structure, its Hartree–Fock orbitals and its dipole in small fields, in PySCF (15 atoms): 806 s on 8 vCPUs (AMD EPYC).", "ωB97X-D3(BJ) single points of a neutral and its cation, with the neutral's Hartree–Fock orbitals and G0W0 levels, in PySCF (15 atoms): 573 s on 8 vCPUs (AMD EPYC)."]}